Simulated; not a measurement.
{"formula": "Hf4Ir5Zn", "space_group": "P4/mmm", "property": "Bader charges", "method": {"name": "r²SCAN, with Bader's analysis of the density", "program": "our DFT code", "known_error": "In our tests on over 100 crystals, our DFT code's and VASP's mean charges of an element differed by 0.01 e in the median, and by about 0.3 e at most, in perchlorates, where our DFT code's match a calculation with all the electrons."}, "notes": ["Sites are numbered by element in the order of the structure's list, and are given only where an element's atoms differ by 0.05 e or more.", "A Bader charge is not an oxidation state: in a salt it's usually smaller, and in an alloy it also counts how the atoms share the space.", "Our own script averages the atoms' charges, and gives any maximum of the density on a bond between two like atoms of a non-metal or metalloid to those atoms.", "Electrons between the atoms, as in an electride, count as an atom's unless the density has a maximum there.", "The values leave out spin–orbit coupling."], "structure": {"cell": {"a": 3.325, "c": 15.111}, "sites": [["Hf", "2g", 0, 0, 0.1039], ["Hf", "2g", 0, 0, 0.3137], ["Ir", "1c", 0.5, 0.5, 0], ["Ir", "2h", 0.5, 0.5, 0.2046], ["Ir", "2h", 0.5, 0.5, 0.4073], ["Zn", "1b", 0, 0, 0.5]], "relaxed_in": "r²SCAN", "starting_structure": "a calculated one from the Alexandria database"}, "values": {"mean_charges_e": {"Hf": 1.81, "Ir": -1.54, "Zn": 0.45}, "charges_of_unlike_sites_e": {"Ir1": -1.75, "Ir2": -1.71, "Ir3": -1.25}, "mean_basin_volumes_Å3": {"Hf": 12.0, "Ir": 21.6, "Zn": 11.2}}, "ground_state": {"method": "r²SCAN", "program": "our DFT code", "energy_above_hull_meV_per_atom": 66, "magnetic_order": "none"}, "run_times": {"this_property": ["Our DFT code, r²SCAN single point with Bader charges (10 atoms, 512 k-points): 27 s on 4 vCPUs (AMD EPYC)."]}}